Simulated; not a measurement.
{"formula": "ScMn2", "space_group": "Cmcm", "property": "electric field gradients and quadrupole couplings", "method": {"name": "r²SCAN", "program": "dft", "known_error": "In our tests on 74 crystals, none a known magnet or with a U, 83 quadrupole couplings lay typically 10% from the measured ones, but small ones can be far off, and in four salts with nearly degenerate d orbitals Fe's Mössbauer splittings were mostly 1.6 to 3 times too large."}, "notes": ["The gradients are for atoms at rest. Vzz is the tensor's principal value of largest size. A coupling is the size of eQVzz/h, for the isotope's tabulated quadrupole moment Q (Stone, IAEA, INDC(NDS)-0833, 2021). A site's number counts its element's sites in the structure's order.", "The gradients are those of the magnetic state, whose order, uneven filling of the orbitals or slight distortion can give a site a gradient or an asymmetry that the structure's symmetry forbids. Where it makes a site's atoms differ, the largest is given. An NQR line leaves out the hyperfine field of that order, which would split it.", "The remaining notes are on the crystal's structure and ground state.", "A non-collinear magnetic order, of which none was calculated, may be lower.", "r²SCAN can give a metal moments that are too large, or that the real one lacks, and can choose the wrong order.", "r²SCAN's large moments on Mn made several metals' volumes over 5% too large in our tests."], "caution": "Some of these results are doubtful; see the notes after them.", "structure": {"cell": {"a": 5.269, "b": 8.97, "c": 8.496}, "sites": [["Sc", "8f", 0, 0.3296, 0.0634], ["Mn", "4a", 0, 0, 0], ["Mn", "4c", 0, 0.8121, 0.25], ["Mn", "8g", 0.2488, 0.5684, 0.25]], "relaxed_in": "r²SCAN", "starting_structure": "a calculated one from the Materials Project"}, "values": {"sites": {"Sc": {"Vzz_1e21_V_per_m2": -0.96, "asymmetry": 0.03, "Vzz_axis": "at 30° to its shortest bond (to Mn)", "isotope": "45Sc", "quadrupole_coupling_size_MHz": 5.09, "highest_NQR_line_MHz": 1.09}, "Mn1": {"Vzz_1e21_V_per_m2": -1.79, "asymmetry": 0.39, "isotope": "55Mn", "quadrupole_coupling_size_MHz": 14.3, "highest_NQR_line_MHz": 4.16}, "Mn2": {"Vzz_1e21_V_per_m2": -1.62, "asymmetry": 0.31, "isotope": "55Mn", "quadrupole_coupling_size_MHz": 13.0, "highest_NQR_line_MHz": 3.82}, "Mn3": {"Vzz_1e21_V_per_m2": -1.21, "asymmetry": 0.74, "isotope": "55Mn", "quadrupole_coupling_size_MHz": 9.62, "highest_NQR_line_MHz": 2.65}}}, "ground_state": {"method": "r²SCAN", "program": "dft", "energy_above_hull_meV_per_atom": 7, "magnetic_order": "ferrimagnetic"}, "notes_on_the_results": {"notes": ["At Mn1, Mn2 and Mn3, a coarser mesh of k-points may change the gradient by up to a quarter, or by 0.04 × 10²¹ V/m² where it is small.", "The remaining notes are on the crystal's structure and ground state.", "The crystal's relaxation began in space group P6_3/mmc with 12 atoms in the primitive cell, and didn't keep that symmetry.", "The crystal lies 7 meV per atom above another structure of this formula, one built by analogy with a form of ScFe₂, in space group Fd-3m.", "Its opposed Mn moments are equal, as in an antiferromagnet, and it counts as ferrimagnetic only because no symmetry relates their sites.", "Against the structure on which the magnetic orders were first compared, the lowest one's relaxation strains the crystal by up to 3.5% and shifts atoms by up to 0.16 Å."]}, "run_times": {"this_property": ["r²SCAN single point with electric field gradients, 2 runs (12 atoms, spin-polarised): 23 s (500 k-points) and 41 s (1,008 k-points) on 16 vCPUs (AMD EPYC)."]}}